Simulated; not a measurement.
{"title": "On bare wurtzite ZnO(10-10), TaF₅ hands one F to one Zn atom, while the rest of it bonds to an O atom", "sort": "barrier of a ligand's transfer to an oxide", "process": "A model of a step in thermal atomic layer etching. Materials and reagents are varied systematically, so this pair needn't be a known or workable etch.", "equation": "O* + TaF₅ → O–TaF₄* + F*", "notation": "A star marks what is bound to the surface. Each gas is the one written molecule, though some would condense or form dimers, as those of Al and Ga do strongly.", "surface": "bare wurtzite ZnO(10-10). The reacting atom is one of the top Zn atoms, chosen for its low coordination. It starts with 3 O as neighbours. Only paths that hand the ligand to that atom were searched.", "series": [{"series": "On oxides, TaF₅ hands one F to a metal atom, while the rest of it bonds to an O atom", "what_changes": "the surface", "here": "bare wurtzite ZnO(10-10)"}, {"series": "On bare wurtzite ZnO(10-10), a reagent hands one F to one Zn atom, while the rest of it bonds to an O atom", "what_changes": "the reagent", "here": "TaF₅"}, {"series": "On bare wurtzite ZnO(10-10), MF₅ hands one F to one Zn atom, while the rest of it bonds to an O atom", "what_changes": "the central atom M", "here": "Ta"}], "method": {"slab": "The slab was cut from the bulk crystal, with 4 bilayers, of which the lowest 2 are held. Its back is bare and relaxed. For this record DFT relaxed all but the 64 held atoms of the slab's 128 (Zn₆₄O₆₄), in a periodic cell of 12.23 by 12.23 Å at 116° (1.34 nm²) that is 25 Å high.", "dft": "Plane-wave PAW DFT, with a cutoff of 570 eV (around which the plane waves fade out), the Γ point alone, Gaussian smearing of 0.02 eV and a dipole correction. Each gas is one molecule in a box, at the same cutoff. Structures were converged on r²SCAN+rVV10's own forces, to 0.03 eV/Å unless a doubt says otherwise, by our optimiser, in which a learned potential only chooses the next point. Each energy is then a single point with a search for lower electronic states, magnetic ones included. The values in HSE06-D3(BJ), rev-vdW-DF2, RPBE and ωB97M-V are such single points on r²SCAN+rVV10's structures, and not those methods' own minima or saddles. RPBE has no dispersion term, so can put a state that dispersion binds, as it does a large adsorbed molecule, far too high.", "search": "Paths were searched with the potential PET-MAD (PET-MAD-S 1.6, learned from r²SCAN without spin), with D3(BJ) added. From 40 choices of reacting atoms it relaxed 203 poses with the bonds half made, tried to climb from 33 of them to saddles, and drove the bonds from 20 other starts, and found 43 paths, repeats included. The choices were of these sorts: Ta goes to a bridging O of the same Zn atom; Ta goes to a bridging O that isn't bonded to that Zn atom. 6 of the lowest paths were then tried in DFT. The record gives one that runs downhill from the gas if there is one, and otherwise the lowest, preferring those without side reactions. Each saddle has a negative curvature in DFT, and was followed down on both sides. A lower path, or another reaction altogether, may exist. Any barrier between the gas and the path's start wasn't searched for in DFT.", "zero_point_terms": "They are harmonic, from the vibrations of 14 atoms at and around the reacting bonds, with all the others held.", "warnings": "The optimiser's points go through the program's interface for dynamics, which can warn of a trajectory's energy whenever the search jumps to an unrelated structure. A real change of electronic state at a given structure shows against its single point, and is then listed as a doubt."}, "known_errors": ["This sort of step hasn't been checked against measurements on surfaces.", "A search with twice the effort and another seed led DFT to a highest saddle or a product over 0.1 eV lower in 8 of 28 repeated cases (by up to 1.19 eV), and to another sort of outcome in 3. On bare oxides alone, it found a lower one in 4 of 7. A finer k-mesh changed 14 cases' energies by 0.003 eV on average (0.4% of their mean size), and by at most 0.01.", "Molecules and crystals passed our check of the changes between like cases, against measured or tabulated enthalpies, which include the vibrations that these energies lack. r²SCAN+rVV10's mean errors, with their shares of the enthalpies' mean size, were 0.17 eV (5%) for 19 sublimations of halides, 0.10 eV (9%) for 13 gaseous dimers and adducts, 0.31 eV (33%) for 9 gas reactions that each exchange two to four F for Cl (half of it from InF₃ alone) and 0.33 eV (35%) for 4 reactions that form gaseous acetylacetonates. In the first two groups its values mostly lie above the enthalpies. On r²SCAN+rVV10's structures the four shares were 4, 8, 50 and 52% in HSE06-D3(BJ); 11, 10, 39 and 46% in rev-vdW-DF2; 43, 42, 41 and 53% in RPBE; 4, 5, 35 and 24% in ωB97M-V.", "Energies are electronic ones, extrapolated to no smearing, with no zero-point, thermal or entropy terms and no spin–orbit coupling. They hold for this slab and coverage, and the slab's size wasn't varied for this case.", "Products in which the halogen has also taken the site of one of the surface's O weren't sought, so the series leave out the few that turned up. "], "doubts": ["Some of these results are doubtful; see the notes after them."], "reacting_bonds": {"site_and_mechanism": "Ta goes to a bridging O that isn't bonded to that Zn atom", "bonds_to_form": ["F133–Zn115", "Ta129–O127"], "bonds_to_break": ["Ta129–F133"]}, "outcome": "One saddle was found on the path.", "values": [{"quantity": "barrier", "definition": "The energy of the saddle less that of the path's start.", "eV": {"r²SCAN+rVV10": 1.0, "HSE06-D3(BJ)": 0.95, "rev-vdW-DF2": 0.87, "RPBE": 0.66, "ωB97M-V": 1.02}, "agreement": "The slab's 4 methods with dispersion span 0.15 eV, or 15% of r²SCAN+rVV10's value.", "zero_point_term_to_add_eV": {"r²SCAN+rVV10": -0.02}}, {"quantity": "saddle's energy from the gas", "definition": "The energy of the saddle less that of the reactants apart. It's negative where the saddle lies below the gas's level.", "eV": {"r²SCAN+rVV10": -2.13, "HSE06-D3(BJ)": -2.07, "rev-vdW-DF2": -1.58, "RPBE": -0.53, "ωB97M-V": -2.23}, "agreement": "The slab's 4 methods with dispersion agree on the sign, and span 0.65 eV, or 31% of r²SCAN+rVV10's value. RPBE, without dispersion, has the same sign as r²SCAN+rVV10.", "zero_point_term_to_add_eV": {"r²SCAN+rVV10": 0.01}}, {"quantity": "reverse barrier", "definition": "The energy of the saddle less that of the path's end.", "eV": {"r²SCAN+rVV10": 0.02, "HSE06-D3(BJ)": 0.02, "rev-vdW-DF2": 0.01, "RPBE": 0.0, "ωB97M-V": -0.01}, "agreement": "The slab's 4 methods with dispersion lie on both sides of zero, and span 0.03 eV.", "zero_point_term_to_add_eV": {"r²SCAN+rVV10": -0.01}}, {"quantity": "adsorption energy", "definition": "The energy of the path's start less that of the reactants apart. It's negative where the gas binds. That state is a chemically bound adduct, with Ta129–O128 formed. Only places near the reacting sites were searched.", "eV": {"r²SCAN+rVV10": -3.13, "HSE06-D3(BJ)": -3.02, "rev-vdW-DF2": -2.45, "RPBE": -1.2, "ωB97M-V": -3.26}, "agreement": "The slab's 4 methods with dispersion agree on the sign, and span 0.81 eV, or 26% of r²SCAN+rVV10's value. RPBE, without dispersion, has the same sign as r²SCAN+rVV10.", "zero_point_term_to_add_eV": {"r²SCAN+rVV10": 0.03}}, {"quantity": "reaction energy", "definition": "The energy of the path's end less that of the reactants apart. It's negative where the step releases energy. The product is the minimum in which this path ends, and may not be the lowest.", "eV": {"r²SCAN+rVV10": -2.15, "HSE06-D3(BJ)": -2.08, "rev-vdW-DF2": -1.59, "RPBE": -0.53, "ωB97M-V": -2.23}, "agreement": "The slab's 4 methods with dispersion agree on the sign, and span 0.64 eV, or 30% of r²SCAN+rVV10's value. RPBE, without dispersion, has the same sign as r²SCAN+rVV10.", "zero_point_term_to_add_eV": {"r²SCAN+rVV10": 0.02}}, {"quantity": "reaction energy to the lowest product found", "definition": "The same equation's energy, to the lowest product of a separate search over sites and conformers, which a learned potential proposed and DFT relaxed. No path to that product was calculated. This case's series take this value. Its route or site: Ta goes to a bridging O of the same Zn atom. In it Zn115 is bonded to F133, O110, O107 and O123; O123 is bonded to Ta129, Zn102, Zn99 and Zn115; Ta129 is bonded to F131, O123, F130, F134, F132 and O126; F133 is bonded to Zn115 and Zn116.", "eV": {"r²SCAN+rVV10": -2.7, "HSE06-D3(BJ)": -2.58, "rev-vdW-DF2": -2.07, "RPBE": -0.96, "ωB97M-V": -2.79}, "agreement": "The slab's 4 methods with dispersion agree on the sign, and span 0.72 eV, or 27% of r²SCAN+rVV10's value. RPBE, without dispersion, has the same sign as r²SCAN+rVV10."}], "notes": ["The bond Ta129–O127 is already made at the path's start, so the reagent is chemically bound there, and any barrier to that bond's forming is unknown.", "No rate is given, since the barrier or the vibrations that were calculated don't support one."], "states": {"about": "All of these are r²SCAN+rVV10's, unless a key names another method. An atom's number is its place in the cell, and a bonded neighbour is any atom within about 1.3 times the sum of the covalent radii, which at a saddle can be a mere contact. Energies count from the surface before the step, with any arriving gas far away. An imaginary wavenumber is from DFT's curvature along a direction that the optimiser's model gave, so its size is a lower limit. A slab's gap and edges are those of the whole thin slab at its k-points, surface states and underside included, so they aren't the material's own. Where a molecule has no bound empty level, its LUMO is a state of its box. The dipole is the whole cell's, and is positive where its positive end is on top.", "in_order": [{"state": "the surface before the step", "is": "a minimum", "bonded_neighbours_Å": {"Zn115": "O123 1.84, O107 1.91, O110 1.91", "O127": "Zn119 1.84, Zn98 1.91, Zn103 1.91"}, "bader_charges_e": {"Zn115": 1.25, "O127": -1.24}, "gap_eV": {"r²SCAN+rVV10": 1.26, "HSE06-D3(BJ)": 2.55}, "band_edges_from_the_vacuum_eV": {"r²SCAN+rVV10": {"highest_filled": -5.9, "lowest_empty": -4.64}, "HSE06-D3(BJ)": {"highest_filled": -6.71, "lowest_empty": -4.16}}, "dipole_e_Å": -0.02}, {"state": "the arriving gas", "is": "a molecule of TaF₅", "lengths_Å": {"Ta129–F133": 1.84}, "bonded_neighbours_Å": {"Ta129": "F133 1.84, F130 1.84, F131 1.84, F132 1.88, F134 1.88", "F133": "Ta129 1.84"}, "bader_charges_e": {"Ta129": 3.21, "F133": -0.63}, "homo_lumo_gap_eV": {"r²SCAN+rVV10": 7.47, "HSE06-D3(BJ)": 9.0}}, {"state": "the path's start", "is": "a minimum", "energy_eV": -3.13, "lengths_Å": {"F133–Zn115": 2.04, "Ta129–O127": 2.1, "Ta129–F133": 2.01}, "bonded_neighbours_Å": {"Zn115": "O123 1.86, O107 1.97, O110 1.98, F133 2.04", "O127": "Zn119 1.97, Zn103 2.02, Zn98 2.04, Ta129 2.10", "Ta129": "F130 1.87, F134 1.87, F133 2.01, F132 2.01, F131 2.13, O128 2.10, O127 2.10", "F133": "Ta129 2.01, Zn115 2.04"}, "bader_charges_e": {"Zn115": 1.33, "O127": -1.28, "Ta129": 3.19, "F133": -0.72, "sum over the atoms from the gas": -0.29}, "gap_eV": {"r²SCAN+rVV10": 1.29, "HSE06-D3(BJ)": 2.58}, "dipole_e_Å": -0.58, "other_bonds_since_the_reactants": "Zn118–F132, Zn119–F131, Zn120–F131 and O128–Ta129 formed"}, {"state": "the saddle", "is": "a saddle", "energy_eV": -2.13, "lengths_Å": {"F133–Zn115": 1.91, "Ta129–O127": 2.04, "Ta129–F133": 3.36}, "angles_deg": {"Ta129–F133–Zn115": 105, "F133–Ta129–O127": 109}, "imaginary_wavenumber_per_cm": 26, "bonded_neighbours_Å": {"Zn115": "O123 1.86, O110 2.04, O107 2.04, F133 1.91", "O127": "Zn98 1.98, Zn103 2.04, Zn119 2.04, Ta129 2.04", "Ta129": "F134 1.86, F130 1.88, F132 1.93, F131 2.00, O128 1.97, O127 2.04", "F133": "Zn115 1.91, Zn104 2.07"}, "bader_charges_e": {"Zn115": 1.33, "O127": -1.31, "Ta129": 3.19, "F133": -0.76, "sum over the atoms from the gas": -0.33}, "gap_eV": {"r²SCAN+rVV10": 1.28, "HSE06-D3(BJ)": 2.58}, "dipole_e_Å": -0.55, "other_bonds_since_the_reactants": "Zn104–F133, Zn118–F132, Zn119–F131 and O128–Ta129 formed, and Zn104–O128 parted"}, {"state": "the path's end", "is": "a minimum", "energy_eV": -2.15, "lengths_Å": {"F133–Zn115": 1.91, "Ta129–O127": 2.03, "Ta129–F133": 3.57}, "bonded_neighbours_Å": {"Zn115": "O123 1.86, O110 2.02, O107 2.04, F133 1.91", "O127": "Zn98 1.95, Zn103 2.03, Zn119 2.07, Ta129 2.03", "Ta129": "F134 1.87, F130 1.89, F132 1.95, F131 2.00, O128 1.94, O127 2.03", "F133": "Zn115 1.91, Zn104 2.03"}, "bader_charges_e": {"Zn115": 1.33, "O127": -1.31, "Ta129": 3.18, "F133": -0.76, "sum over the atoms from the gas": -0.35}, "gap_eV": {"r²SCAN+rVV10": 1.29, "HSE06-D3(BJ)": 2.58}, "dipole_e_Å": -0.57, "other_bonds_since_the_reactants": "Zn104–F133, Zn118–F132, Zn119–F131 and O128–Ta129 formed, and Zn104–O128 parted"}]}, "structures": {"about": "Positions in Å of the reacting groups and the atoms that hold them, with the vacuum along +z. The minima and saddles are r²SCAN+rVV10's. The slab is periodic in its plane, so two bonded atoms may be printed a cell apart.", "the path's start": "Zn98 -8.81 5.54 14.57; Zn103 -7.03 8.16 14.01; Zn104 -5.47 10.92 14.57; O107 -3.81 9.90 14.41; O110 -5.43 7.17 14.26; Zn115 -4.00 8.13 15.24; Zn118 -5.66 5.46 15.24; Zn119 -10.09 8.29 15.14; Zn120 -8.51 10.84 15.14; O123 -2.40 7.18 15.30; O127 -8.35 7.38 15.32; O128 -6.92 9.69 15.31; Ta129 -7.25 8.30 16.85; F130 -8.33 7.48 18.13; F131 -9.06 9.42 16.68; F132 -6.51 6.44 16.81; F133 -5.25 8.46 16.81; F134 -7.00 9.65 18.11", "the saddle": "Zn98 -8.91 5.48 14.50; Zn103 -7.15 8.21 14.20; Zn104 -5.23 10.88 14.79; O107 -3.62 9.98 14.21; O110 -5.47 7.32 14.29; Zn115 -4.00 8.29 15.30; Zn118 -5.68 5.59 15.16; Zn119 -10.34 8.32 15.10; Zn120 -8.50 10.94 15.05; O123 -2.48 7.22 15.30; O127 -8.60 7.27 15.28; O128 -7.41 9.55 15.71; Ta129 -7.91 8.15 16.99; F130 -8.81 6.83 17.98; F131 -9.72 9.00 16.96; F132 -6.39 6.97 16.84; F133 -4.93 9.57 16.37; F134 -7.37 9.13 18.47", "the path's end": "Zn98 -8.94 5.45 14.46; Zn103 -7.21 8.24 14.32; Zn104 -5.16 10.96 14.62; O107 -3.55 10.00 14.19; O110 -5.53 7.33 14.30; Zn115 -4.05 8.33 15.25; Zn118 -5.71 5.60 15.19; Zn119 -10.44 8.35 15.09; Zn120 -8.50 10.92 15.15; O123 -2.54 7.25 15.29; O127 -8.71 7.23 15.24; O128 -7.65 9.45 15.93; Ta129 -8.15 7.95 17.06; F130 -9.02 6.48 17.86; F131 -9.99 8.73 17.05; F132 -6.55 6.87 16.84; F133 -5.13 9.62 16.15; F134 -7.64 8.77 18.65"}, "notes_on_the_results": {"doubts": ["At the saddle none of the step's own bonds is clearly forming or breaking: each is either well beyond a bond's length or little changed by the unstable mode, in which F134 moves most. So it's either a very loose saddle or that of another motion on the way, such as a group's turning. Values that rest on it are this path's, and a better path may lie lower."]}, "run_times": ["search for a molecule's low forms with the learned potential OrbMol-v2 (6 atoms): 13 s on 8 vCPUs (AMD EPYC).", "search for the step's paths with the learned potential PET-MAD and D3(BJ) (134 atoms): 5,292 s on 16 vCPUs (AMD EPYC).", "r²SCAN+rVV10 relaxation, with the learned potential PET-MAD choosing the steps, 9 runs (128 to 134 atoms): 31 to 164 s each on 16 vCPUs (AMD EPYC, Intel Xeon).", "r²SCAN+rVV10 single point, with a search for lower electronic states, 12 runs (128 to 134 atoms): 55 to 317 s each on 16 vCPUs (AMD EPYC, Intel Xeon).", "r²SCAN+rVV10 relaxation of a molecule in the DFT code, with the learned potential PET-MAD choosing the steps (6 atoms): 30 s on 8 vCPUs (Intel Xeon).", "r²SCAN+rVV10 single point of a molecule in the DFT code, with a search for lower electronic states (6 atoms): 41 s on 8 vCPUs (Intel Xeon).", "r²SCAN+rVV10 search for saddles and their ends in the DFT code, with the learned potential PET-MAD choosing the steps (134 atoms): 3,286 s on 16 vCPUs (Intel Xeon).", "search for the lowest product with the learned potential PET-MAD and D3(BJ) (134 atoms): 484 s on 16 vCPUs (AMD EPYC).", "rev-vdW-DF2 single point, with a search for lower electronic states, 2 runs (128 to 134 atoms): 50 to 62 s each on 16 vCPUs (AMD EPYC).", "RPBE single point, with a search for lower electronic states, 2 runs (128 to 134 atoms): 48 to 84 s each on 16 vCPUs (AMD EPYC).", "HSE06-D3(BJ) single point, with a search for lower electronic states (134 atoms): 15 s on one H100.", "ωB97M-V single point, with a search for lower electronic states (134 atoms): 29 s on one H100.", "rev-vdW-DF2 single point of a molecule in the DFT code, with a search for lower electronic states (6 atoms): 22 s on 8 vCPUs (AMD EPYC).", "RPBE single point of a molecule in the DFT code, with a search for lower electronic states (6 atoms): 16 s on 8 vCPUs (AMD EPYC).", "HSE06-D3(BJ) single point of a molecule in the DFT code, with a search for lower electronic states (6 atoms): 29 s on 8 vCPUs (AMD EPYC).", "ωB97M-V single point of a molecule in the DFT code, with a search for lower electronic states (6 atoms): 51 s on 8 vCPUs (AMD EPYC).", "HSE06-D3(BJ) single point, with a search for lower electronic states (128 atoms): 281 s on 16 vCPUs (AMD EPYC).", "ωB97M-V single point, with a search for lower electronic states (128 atoms): 1,165 s on 16 vCPUs (AMD EPYC).", "rev-vdW-DF2 single points on 3 structures in the DFT code, with a search for lower electronic states (134 atoms): 216 s on 16 vCPUs (Intel Xeon).", "RPBE single points on 3 structures in the DFT code, with a search for lower electronic states (134 atoms): 115 s on 16 vCPUs (AMD EPYC).", "HSE06-D3(BJ) single points on 3 structures in the DFT code, with a search for lower electronic states (134 atoms): 46 s on one H100.", "ωB97M-V single points on 3 structures in the DFT code, with a search for lower electronic states (134 atoms): 85 s on one H100.", "r²SCAN+rVV10 force constants by finite differences in the DFT code, 4 runs (128 to 134 atoms): 580 to 1,732 s each on 16 vCPUs (AMD EPYC, Intel Xeon).", "r²SCAN+rVV10 force constants by finite differences in the DFT code (6 atoms): 146 s on 8 vCPUs (AMD EPYC)."]}